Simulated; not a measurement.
{"formula": "CaMgAl", "space_group": "Pmmn", "property": "relaxed structure and formation energy", "method": {"name": "r²SCAN", "program": "dft", "known_error": "On alloys and other crystals with few anions or none in our tests, it missed measured formation enthalpies by 0.05 eV per atom and volumes by 1.5% on average. Its competing phases and elements may have used any of our builds. Put on one zero, their energies agreed within 0.13 meV per atom in nine of ten, but about one magnetic run in fifty ended in another state."}, "notes": ["A learned potential took the relaxation's first steps, and DFT finished it. No distortion of lower symmetry was looked for, except any that an order of spins or orbitals brings, so the crystal may be unstable against one.", "The hull is built from a list of measured and predicted phases of these elements, in the same method. Most of those were relaxed by a learned potential and then loosely by DFT, which in a few left the potential's cell as it was.", "The states at the Fermi level are averaged over about 0.1 eV.", "The formation energy is relative to fcc Ca, hcp Mg and fcc Al."], "values": {"formation_energy_eV_per_atom": -0.177, "energy_above_hull_meV_per_atom": 70, "cohesive_energy_eV_per_atom": 2.64, "band_gap_eV": 0.0, "states_at_fermi_level_per_eV_per_atom": 0.4, "unenhanced_sommerfeld_coefficient_mJ_per_K2_per_mol_of_atoms": 0.94, "density_g_per_cm3": 1.93, "volume_Å3_per_atom": 26.14, "magnetic_order": "none", "dimensions_of_bonding": 3, "is_polar": false, "nearest_neighbours_Å": {"Mg–Al": 2.91, "Ca–Al": 3.23}, "neighbours": {"Ca": "5 Al (4 at 3.23 and 1 at 3.36 Å), 4 Mg (2 at 3.47 and 2 at 3.71 Å) and 4 Ca at 3.97 Å", "Mg": "4 Al (2 at 2.91 and 2 at 2.97 Å), 4 Mg at 3.11 Å and 4 Ca (2 at 3.47 and 2 at 3.71 Å)", "Al": "4 Mg (2 at 2.91 and 2 at 2.97 Å) and 5 Ca (4 at 3.23 and 1 at 3.36 Å)"}, "lowest_mixture_of_other_formulas": [{"formula": "CaAl2", "space_group": "Fd-3m", "share_of_atoms": 0.5, "formation_energy_eV_per_atom": -0.363, "structure_is_from": "the Materials Project"}, {"formula": "CaMg2", "space_group": "P6_3/mmc", "share_of_atoms": 0.5, "formation_energy_eV_per_atom": -0.131, "structure_is_from": "the Materials Project"}], "energy_above_that_mixture_meV_per_atom": 70}, "structure": {"origin_choice": 2, "cell": {"a": 4.184, "b": 4.599, "c": 8.15}, "sites": [["Ca", "2a", 0.25, 0.25, 0.1513], ["Mg", "2b", 0.25, 0.75, 0.5086], ["Al", "2a", 0.25, 0.25, 0.7393]], "relaxed_in": "r²SCAN", "before_relaxation": {"source": "a calculated one from the Alexandria database", "space_group": "Pmmn", "origin_choice": 2, "cell": {"a": 4.205, "b": 4.63, "c": 8.089}, "sites": [["Ca", "2a", 0.25, 0.25, 0.1517], ["Mg", "2b", 0.25, 0.75, 0.5094], ["Al", "2a", 0.25, 0.25, 0.7387]]}}, "notes_on_the_results": {"notes": ["Another structure of this formula, one from Alexandria in space group Imma, lies 35 meV per atom below the crystal. That structure has a formation energy of −0.212 eV per atom and 24.3 Å³ per atom, and is listed with 6 atoms in its primitive cell. On its own mesh of k-points, that structure's gap is zero in r²SCAN.", "No lower state came from starting with parallel or opposed spins."]}, "run_times": {"relaxation_and_ground_state": ["The learned potential PET-MAD, first guess at the structure, which DFT may not use (6 atoms): 18 s on 4 vCPUs (AMD EPYC).", "r²SCAN single point, 8 runs: from 5 s (6 atoms, 224 k-points, light settings) to 15 s (12 atoms, 112 k-points, spin-polarised, light settings) on 4 vCPUs (Intel Xeon), summing to 79 s.", "r²SCAN single point, 3 runs (12 atoms, 108 k-points, spin-polarised, light settings): 8 to 13 s each on 16 vCPUs (Intel Xeon), summing to 29 s.", "r²SCAN relaxation (6 atoms, 252 k-points, 9 steps): 26 s on 4 vCPUs (Intel Xeon).", "r²SCAN single point with band energies (6 atoms, 280 k-points, bands at 250 k-points): 6 s on 16 vCPUs (Intel Xeon).", "Together these used 18 vCPU-minutes."]}}